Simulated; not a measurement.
{"material": "amorphous In₆₆Sn₃₄ oxide", "family": "amorphous oxide semiconductors", "design": {"base": "In", "second": "Sn", "second_percent": 34, "third": null, "third_percent": 0, "fourth": null, "fourth_percent": 0}, "nominal_atomic_percent": {"In": 24.72, "O": 62.55, "Sn": 12.73}, "method": "The learned potential PET-MAD-S 1.6 cooled 6 melts of about 98 atoms (starting temperature 3600 to 4200 K) at 80 to 92 K/ps, with its pressure corrected to DFT's, to 45% of their starting temperature, and then to 300 K in a few ps. r²SCAN+rVV10 then relaxed each glass's atoms and volume at 0 K. Springs kept the hot anions from pairing. So fast a quench leaves more disorder than a real glass has, and the composition may really crystallise or unmix. VASP then calculated the cells in r²SCAN+rVV10 at one k-point, without spin. A cell counts as relaxed if no force is over 0.15 eV/Å. A learned potential proposes how the ions follow a strain or a field, and directions in which it slides are pinned. That can leave one cell's modulus a fifth too high. The moduli are Voigt's averages, an upper bound. Neighbours are counted within 1.32 times the cation's usual distance to its three nearest anions, and their means are over the cations. The mean bond length averages each kind of bond's median. The formation energy is from the elements' crystals and molecules, whose runs had their own cutoff and k-meshes, with no correction. The electrons' responses are plain r²SCAN's. ε∞ is from our DFT code, by perturbation theory on a 3×3×3 mesh, with the cells as VASP had relaxed them. The ions' part of κ is VASP's, with Born charges from a finite field at one k-point. The spectrum is VASP's, of independent electrons on a 3×3×3 mesh, with the empty bands raised by HSE06's shift. Tauc's line is fitted where α is 30,000 to 200,000 per cm, and no gap is given where it ends well below the cells' lowest transitions. The index is at 633 nm, from our DFT code's ε∞, with that spectrum's dispersion.", "check_against_measurements": {"summary": "Against measurements on dense films and bulk glasses of oxides and oxynitrides, this method's mean error, and its root-mean-square error in a change, were: density 1% low and 5% (45 cases); Young's modulus 18% low and 21% (29 cases); index 1% high and 3% (34 cases); dielectric constant κ 3% low and 37% (76 cases); Tauc gap 13% low and 23% (31 cases, and 1 with no value). Over amorphous materials of all sorts, they were 1% high and 2% for 50 bond lengths, and 1% high and 13% for 53 coordination numbers. No formation energy or thermal conductivity was compared. Those cases had ε∞ from VASP's finite field at one k-point, so the index and κ with our DFT code's ε∞ haven't been compared with measurements.", "properties": {"density": {"bar": "met", "least_change_taken_as_resolved": "12%"}, "Young's modulus": {"bar": "missed, with an error in a change of 21% (23% among films), against a bar of 11% and 64% for predicting no change", "least_change_taken_as_resolved": "26%"}, "refractive index": {"bar": "missed, with an error in a change of 4.1% among films, against a bar of 3.5% and 19% for predicting no change", "least_change_taken_as_resolved": "7%"}, "dielectric constant κ": {"bar": "missed, with an error in a change of 37% (45% among films), against a bar of 15% and 90% for predicting no change", "least_change_taken_as_resolved": "57%"}, "mean bond length": {"bar": "missed, with an error in a change of 2.7% among films, against a bar of 2% and 22% for predicting no change", "least_change_taken_as_resolved": "4%"}, "mean coordination number": {"bar": "missed, with an error in a change of 13% (15% among films), against a bar of 10% and 69% for predicting no change", "least_change_taken_as_resolved": "17%"}}}, "density_g_per_cm3": {"mean": 6.731, "standard_error": 0.037, "cells": 6}, "youngs_modulus_gpa": {"mean": 107.515, "standard_error": 3.063, "cells": 6}, "refractive_index": {"mean": 2.167, "standard_error": 0.005, "cells": 4}, "static_dielectric_constant": {"mean": 15.833, "standard_error": 0.481, "cells": 4}, "mean_coordination": {"mean": 5.683, "standard_error": 0.03, "cells": 6}, "mean_bond_length_angstrom": {"mean": 2.126, "standard_error": 0.001, "cells": 6}, "formation_energy_ev_per_atom": {"mean": -1.775, "standard_error": 0.004, "cells": 6}, "reuss_lower_bound_on_youngs_modulus_gpa": 95.547, "neighbours": {"In": {"O": {"number": 5.664, "median_distance_angstrom": 2.159}}, "O": {"In": {"number": 2.241, "median_distance_angstrom": 2.159}, "Sn": {"number": 1.163, "median_distance_angstrom": 2.061}}, "Sn": {"O": {"number": 5.72, "median_distance_angstrom": 2.061}}}, "notes_on_the_results": {"remarks": ["HSE06's highest filled and lowest empty levels at Γ, which may be a defect's, lie 2.18, 2.23, 2.21, 2.17 eV apart in the cells. It puts the six levels on each side of the gap 1.08 eV further apart, on average, than r²SCAN does.", "No Tauc gap is given, since the fitted line ends below the cells' lowest transitions.", "The cells' own indices are 2.156, 2.165, 2.181, 2.167, and those cells' mean density is 6.727 g/cm³."]}, "run_times": ["melt and quench on the learned potential PET-MAD-S 1.6, 6 runs (96 to 104 atoms): 5,874 to 13,411 s each on 4 vCPUs (Intel Xeon).", "r²SCAN response to a field in our DFT code, 4 runs (96 to 104 atoms): 30 to 37 s each on one H100."]}